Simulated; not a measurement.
{"formula": "MnPa2S6", "space_group": "Pnnm", "property": "electric field gradients and quadrupole couplings", "method": {"name": "r²SCAN+rVV10", "program": "dft", "known_error": "In our tests on 74 crystals, none a known magnet or with a U, 83 quadrupole couplings lay typically 10% from the measured ones, but small ones can be far off, and in four salts with nearly degenerate d orbitals Fe's Mössbauer splittings were mostly 1.6 to 3 times too large."}, "notes": ["The gradients are for atoms at rest. Vzz is the tensor's principal value of largest size. A coupling is the size of eQVzz/h, for the isotope's tabulated quadrupole moment Q (Stone, IAEA, INDC(NDS)-0833, 2021). A site's number counts its element's sites in the structure's order.", "Spin–orbit coupling is left out, which can move the gradients at and beside Pa. In our tests it moved some heavy elements' by next to nothing, and Bi's in Bi₂Se₃ by over half.", "The gradients are those of the magnetic state, whose order, uneven filling of the orbitals or slight distortion can give a site a gradient or an asymmetry that the structure's symmetry forbids. Where it makes a site's atoms differ, the largest is given. An NQR line leaves out the hyperfine field of that order, which would split it.", "The remaining notes are on the crystal's structure and ground state.", "Few compounds of Pa have been made, so a missing competing phase is likelier than usual.", "Without a U, the gap in r²SCAN+rVV10 of a compound with moments on an open d shell can be several times too narrow.", "With spin–orbit coupling a gap in r²SCAN+rVV10 is usually too narrow, so it needn't be nearer the real one than the gap without.", "r²SCAN+rVV10 can choose the wrong magnetic order, or give one to a crystal that really has none."], "caution": "Some of these results are doubtful; see the notes after them.", "values": {"sites": {"Mn": {"Vzz_1e21_V_per_m2": -1.52, "asymmetry": 0.16, "Vzz_axis": "towards a neighbouring S", "isotope": "55Mn", "quadrupole_coupling_size_MHz": 12.1, "highest_NQR_line_MHz": 3.61}, "Pa": {"Vzz_1e21_V_per_m2": null}, "S1": {"Vzz_1e21_V_per_m2": 2.77, "asymmetry": 0.05, "isotope": "33S", "quadrupole_coupling_size_MHz": 4.64, "highest_NQR_line_MHz": 2.32}, "S2": {"Vzz_1e21_V_per_m2": 2.41, "asymmetry": 0.31, "isotope": "33S", "quadrupole_coupling_size_MHz": 4.04, "highest_NQR_line_MHz": 2.05}}}, "structure": {"cell": {"a": 6.104, "b": 6.395, "c": 11.353}, "sites": [["Mn", "2a", 0, 0, 0], ["Pa", "4f", 0, 0.5, 0.1774], ["S", "4g", 0.2226, 0.3339, 0], ["S", "8h", 0.2478, 0.8361, 0.1582]], "relaxed_in": "r²SCAN+rVV10", "starting_structure": "a calculated one from the Alexandria database"}, "ground_state": {"method": "r²SCAN+rVV10", "program": "dft", "energy_above_hull_meV_per_atom": 71, "magnetic_order": "antiferromagnetic"}, "notes_on_the_results": {"notes": ["In 10²¹ V/m², Vzz comes out as −8.76 (asymmetry 0.91) at Pa. That isn't given as a value, since the f shell may be partly filled, and this calculation can't be relied on for which of its orbitals are filled.", "By Löwdin's projections, Mn's d orbitals hold 5.33 electrons, and dxy + dx²−y² − (dxz + dyz)/2 − dz² is −0.02, with z along the axis of Vzz. These counts move charge from anions to cations, so they compare only between sites with like neighbours, and to about 0.03 electron. A positive imbalance makes Vzz more positive, but uneven p orbitals, which aren't counted, often outweigh it.", "Where the asymmetry is near 1, Vzz's sign and axis say little."]}, "run_times": {"this_property": ["r²SCAN+rVV10 single point with electric field gradients (18 atoms, 90 k-points, spin-polarised): 63 s on 16 vCPUs (Intel Xeon).", "r²SCAN+rVV10 single point (18 atoms, 90 k-points, spin-polarised): 77 s on 16 vCPUs (Intel Xeon).", "Together these used 37 vCPU-minutes."]}}